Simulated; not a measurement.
{"formula": "FeS", "space_group": "Cmme", "property": "altermagnetism and spin splitting", "method": {"name": "r²SCAN+rVV10", "program": "dft", "known_error": "Its classing of a given order agreed with a second analysis for all 137 antiferromagnets in our tests, so it is as sure as the calculated order and structure."}, "notes": ["The remaining notes are on the crystal's structure and ground state.", "In square sheets of Fe in tetrahedra, r²SCAN gives moments that are too large, and often a gap. Real crystals with such sheets are mostly metals, with smaller moments or, as in FeSe and LiFeAs, no magnetic order.", "r²SCAN+rVV10 can choose the wrong magnetic order, or give one to a crystal that really has none."], "caution": "The crystal's structure or ground state is in some doubt; see the notes after the results.", "structure": {"cell": {"a": 5.303, "b": 5.51, "c": 5.025}, "sites": [["Fe", "4a", 0.25, 0, 0], ["S", "4g", 0, 0.25, 0.2506]], "relaxed_in": "r²SCAN+rVV10", "starting_structure": "a calculated one from the Open Quantum Materials Database"}, "values": {"is_altermagnet": false, "largest_spin_moment_within_a_sphere_μB": 2.93}, "measured": ["Measured on FeS (hexagonal): ordered moment 4 μB (for Fe, neutron diffraction).", "Measured on FeS (P-62c): ordered moment 3.21 μB (for Fe)."], "ground_state": {"method": "r²SCAN+rVV10", "program": "dft", "energy_above_hull_meV_per_atom": 0, "magnetic_order": "antiferromagnetic"}, "notes_on_the_results": {"notes": ["In the calculated order, spins are parallel out to 2.65 Å, and opposed in all of the Fe–Fe pairs at 2.76 Å and in all at 3.82 Å. The real crystal's pattern can be another.", "It isn't an altermagnet, since a translation takes one spin's atoms to the other's, which makes the two spins' bands the same at every k-point. None of the orders that were searched is one.", "The remaining notes are on the crystal's structure and ground state.", "The crystal's relaxation moved far from the starting structure.", "The crystal's relaxation began in space group Cmce with 8 atoms in the primitive cell, and ended within 0.03 Å of the higher symmetry of space group Cmme."]}}